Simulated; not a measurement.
{"formula": "LuScS2Cl2", "space_group": "Pmm2", "property": "one free layer's structure and bands, and the energy to peel it off the crystal", "method": {"name": "r²SCAN+rVV10, with HSE06 for the gap that is marked so", "program": "dft", "known_error": "In our tests its exfoliation energies lay within the wide scatter of measurements for three crystals and 35% under the one measurement for a fourth, the gaps of 11 monolayers were on average a fifth narrower than tunnelling spectra give on a substrate (which itself narrows them), and the ionisation energies of three dichalcogenides were within 0.15 eV of the usual values on a substrate, so that with the narrow gaps their affinities came out 0.4 to 0.6 eV too large, while wide-gap BN's ionisation energy was 1.5 eV too small. Those tests were all without HSE06."}, "notes": ["Here k is in the reciprocal vectors of the layer's cell.", "The layer is polar, so its ionisation energies and affinities are for its lower face and then its upper one, by the heights in its structure.", "The layer's values leave out spin–orbit coupling.", "The shortest contact between the crystal's layers is Cl–Cl.", "The layer was relaxed with about 14 Å of vacuum between its images, keeping its symmetry, and wasn't tested for distortions or unstable vibrations. Its cell is converged to about 0.3% by its stress, with any steps made between relaxations in fixed cells.", "The space group and the ground state are the bulk crystal's, as are the sizes of the errors in the later notes, though their warnings about the method hold for the layer too.", "The remaining notes are on the crystal's structure and ground state.", "The gap in r²SCAN+rVV10 is typically 20 to 30% too narrow, by our tests."], "caution": "Some of these results are doubtful; see the notes after them.", "structure": {"free_layer": {"layer_group_in_its_standard_setting": "pmm2", "cell": {"a": 3.755, "b": 5.172, "gamma": 90.0}, "columns": ["element", "x", "y", "height_Å"], "atoms": [["Lu", 0.0, 0.0, -1.022], ["Sc", 0.5, 0.5, 1.135], ["S", 0.0, 0.5, -0.653], ["S", 0.5, 0.0, 0.864], ["Cl", 0.5, 0.0, -2.802], ["Cl", 0.0, 0.5, 2.802]], "relaxed_in": "r²SCAN+rVV10"}, "bulk_crystal": {"cell": {"a": 3.766, "b": 5.176, "c": 7.411}, "sites": [["Lu", "1a", 0, 0, 0], ["Sc", "1d", 0.5, 0.5, 0.29], ["S", "1b", 0, 0.5, 0.0497], ["S", "1c", 0.5, 0, 0.2542], ["Cl", "1b", 0, 0.5, 0.5149], ["Cl", "1c", 0.5, 0, 0.7615]], "relaxed_in": "r²SCAN+rVV10", "starting_structure": "a calculated one from the Open Quantum Materials Database"}}, "values": {"exfoliation_energy_meV_per_Å2": 14.4, "exfoliation_energy_meV_per_atom": 47, "layer_band_gap_eV": 2.52, "layer_gap_is_direct": false, "layer_least_direct_gap_eV": 2.64, "layer_valence_top_at": "Γ", "layer_conduction_bottom_at": "a point near k = (0.5, 0.08)", "layer_band_gap_hse06_eV": 3.28, "layer_ionisation_energy_eV": [6.96, 7.05], "layer_electron_affinity_eV": [4.44, 4.54], "layer_step_in_vacuum_level_eV": 0.1, "layer_magnetic_order": "none", "layer_thickness_between_outermost_nuclei_Å": 5.6, "layer_strain_when_freed_percent": {"least": -0.3, "greatest": -0.1}, "layer_spacing_in_the_crystal_Å": 7.41, "shortest_contact_between_layers_Å": 3.69}, "ground_state": {"method": "r²SCAN+rVV10", "program": "dft", "energy_above_hull_meV_per_atom": 13, "magnetic_order": "none"}, "notes_on_the_results": {"notes": ["Where the edges lie is less sure than the gap, since other valleys may come close.", "In HSE06, by the DFT code, at the same positions and without spin–orbit coupling or a dipole correction, the layer's gap is 3.28 eV, indirect by 0.16 eV. The crystal's gap in HSE06 is 3.20 eV."]}, "run_times": {"this_property": ["r²SCAN+rVV10 single point, 5 runs (6 atoms): from 5 s to 16 s (both of those: 120 k-points) on 4 vCPUs, summing to 40 s.", "r²SCAN+rVV10 relaxation in a fixed cell, 4 runs (6 atoms, 30 k-points, cell with vacuum): from 21 s (4 steps) to 26 s (5 steps) on 4 vCPUs (Intel Xeon), summing to 91 s.", "r²SCAN+rVV10 single point with band energies, 2 runs (6 atoms, 30 k-points, cell with vacuum): 15 s (bands at 58 k-points) and 24 s (bands at 24 k-points) on 4 vCPUs.", "HSE06 single point with band energies, 2 runs (6 atoms): 25 s (30 k-points, bands at 2 k-points) and 33 s (90 k-points, bands at 5 k-points) on 16 vCPUs (Intel Xeon).", "Together these used 27 vCPU-minutes."]}}